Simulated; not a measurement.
{"formula": "UPd2Al3", "space_group": "P6/mmm", "property": "relaxed structure and formation energy", "method": {"name": "r²SCAN", "program": "dft", "known_error": "On compounds of Pa to Cm in our tests, with or without rVV10, it missed over 50 measured formation enthalpies by 0.07 to 0.08 eV per atom and 147 volumes by 2.2% on average."}, "notes": ["A learned potential took the relaxation's first steps, and DFT finished it. No distortion of lower symmetry was looked for, except any that an order of spins or orbitals brings, so the crystal may be unstable against one.", "The values with spin–orbit coupling rest on a further run, with no atom moved and the spins started along c. All the others leave it out. With Pa to Cm we haven't tested the coupling's effect on the formation energy, which can differ much between functionals.", "The hull is built from a list of measured and predicted phases of these elements, in the same method. Most of those were relaxed by a learned potential and then loosely by DFT, which in a few left the potential's cell as it was.", "In our tests the cohesive energies of 22 transition metals missed by 0.4 eV per atom on average, and a compound carries its elements' errors in proportion.", "In our tests the cohesive energies of Th to Cm missed by up to 1 eV per atom.", "The states at the Fermi level are averaged over about 0.1 eV.", "Our list of phases has no other structure of this formula, so none was compared.", "A partly filled 5f shell has several states in r²SCAN, and a calculation can end in one that is up to 0.1 eV per atom above the lowest, with another gap and another ranking of the magnetic orders. In our tests, r²SCAN's volumes for metals with moments on uranium ran from 4% too small to 7% too large.", "The moments on uranium are the spins alone, without the orbital moment, which opposes the spin and is usually as large or larger. The real moments on uranium, and their order, may be quite different, and in many such metals they vanish.", "Uranium has no stable isotope, so this crystal is radioactive.", "DFT can miss strong correlation in the 5f bands of uranium, so the real states at the Fermi level may be quite different.", "r²SCAN can give a metal moments that are too large, or that the real one lacks, and can choose the wrong order."], "structure": {"cell": {"a": 5.376, "c": 4.236}, "sites": [["U", "1a", 0, 0, 0], ["Pd", "2c", "1/3", "2/3", 0], ["Al", "3g", 0.5, 0, 0.5]], "relaxed_in": "r²SCAN", "before_relaxation": {"source": "a calculated one from the Materials Project", "space_group": "P6/mmm", "cell": {"a": 5.384, "c": 4.24}, "sites": [["U", "1a", 0, 0, 0], ["Pd", "2c", "1/3", "2/3", 0], ["Al", "3g", 0.5, 0, 0.5]]}}, "values": {"formation_energy_eV_per_atom": -0.722, "energy_above_hull_meV_per_atom": 0, "cohesive_energy_eV_per_atom": 4.8, "band_gap_eV": 0.0, "states_at_fermi_level_per_eV_per_atom": 0.31, "unenhanced_sommerfeld_coefficient_mJ_per_K2_per_mol_of_atoms": 0.74, "density_g_per_cm3": 8.33, "volume_Å3_per_atom": 17.67, "magnetic_order": "antiferromagnetic", "kind_of_order_is_decided_in_this_method": true, "net_moment_μB_per_formula_unit": 0.0, "formation_energy_with_spin_orbit_eV_per_atom": -0.719, "band_gap_with_spin_orbit_eV": 0.0, "states_at_fermi_level_with_spin_orbit_per_eV_per_atom": 0.4, "dimensions_of_bonding": 3, "is_polar": false, "nearest_neighbours_Å": {"Pd–Al": 2.63, "U–Pd": 3.1}, "neighbours": {"U": "6 Pd at 3.10 Å and 12 Al at 3.42 Å", "Pd": "6 Al at 2.63 Å, 3 U at 3.10 Å and 3 Pd at 3.10 Å", "Al": "4 Pd at 2.63 Å, 4 Al at 2.69 Å and 4 U at 3.42 Å [icosahedron]"}, "lowest_mixture_of_other_formulas": [{"formula": "PdAl", "space_group": "P2_13", "share_of_atoms": 0.636, "formation_energy_eV_per_atom": -0.926, "structure_is_from": "the Materials Project"}, {"formula": "U4PdAl12", "space_group": "Im-3m", "share_of_atoms": 0.258, "formation_energy_eV_per_atom": -0.395, "structure_is_by_analogy": true}, {"formula": "U", "share_of_atoms": 0.106}], "energy_above_that_mixture_meV_per_atom": -31}, "measured": ["The measured magnetic order is antiferromagnetic, at low temperature (quoted by Pospíšil et al., arXiv:1001.4409, 2010).", "The measured ordered moment of its U atoms is 0.85 μB (quoted by Fujimori et al., arXiv:0705.1734, 2007). In U the orbital moment opposes the spin and is often the larger, so the measured moment can't be compared with a calculated spin, and any nearness of the two is chance.", "The measured Néel temperature is 14 K (quoted by Fujimori et al., arXiv:0705.1734, 2007).", "The measured direction of the moments is in the basal plane (quoted by Fujimori et al., arXiv:1110.6689, 2011).", "The measured superconducting critical temperature is 2 K (quoted by Fujimori et al., arXiv:0705.1734, 2007).", "The measured Sommerfeld coefficient is 150 mJ/K² per mole of formula units (quoted by Pospíšil et al., arXiv:1001.4409, 2010).", "A real order can be non-collinear, or repeat over a longer distance than any of the few arrangements that are calculated.", "An ordered moment that is measured by neutrons includes the orbital part, and in an antiferromagnet is lowered by zero-point fluctuations of the spins, while a calculated one is the spin within a sphere.", "Measured: Sommerfeld coefficient 25 mJ/(K²·mol of atoms) (normal state).", "Measured: band gap 0 eV (a metal, no gap)."], "notes_on_the_results": {"notes": ["The formation energy is relative to α-U, fcc Pd (ferromagnetic in r²SCAN, unlike the real metal; the moments lower it by about 10 meV per atom) and fcc Al.", "The relaxed crystal is itself among the listed phases, one from the Materials Project, and the Materials Project or the COD lists a sample in its space group."]}, "run_times": {"relaxation_and_ground_state": ["r²SCAN single point, 7 runs: from 14 s (6 atoms, 150 k-points, spin-polarised) to 57 s (6 atoms, 972 k-points, spin-polarised) on 4 vCPUs (AMD EPYC), summing to 3.8 min.", "r²SCAN single point, 3 runs (12 atoms, spin-polarised): from 24 s (486 k-points) to 42 s (384 k-points, light settings) on 16 vCPUs (AMD EPYC), summing to 96 s.", "r²SCAN relaxation, 2 runs (spin-polarised): 26 s (6 atoms, 441 k-points, 5 steps) and 38 s (12 atoms, 486 k-points, 4 steps) on 16 vCPUs (AMD EPYC).", "r²SCAN single point with band energies (12 atoms, 486 k-points, bands at 95 k-points, spin-polarised): 31 s on 16 vCPUs (AMD EPYC).", "r²SCAN single point with density of states (12 atoms, 144 k-points, 1,152-point k-mesh for the density of states, spin-polarised): 16 s on 16 vCPUs (AMD EPYC).", "r²SCAN+SOC single point with density of states (12 atoms, 144 k-points, 1,152-point k-mesh for the density of states): 4.4 min on 16 vCPUs (AMD EPYC).", "Together these used 2.3 vCPU-hours."]}}